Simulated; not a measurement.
{"formula": "Cs3Bi2Br9", "space_group": "P-3m1", "property": "Seebeck coefficient against doping and temperature", "of": {"carriers": "holes"}, "method": {"name": "Boltzmann equation at a constant relaxation time, on HSE06's bands with spin–orbit coupling, as our own script fitted them to its levels and r²SCAN's", "program": "The DFT code and BoltzTraP2 26.3.1", "known_error": "In our only tests with gaps over 1 eV in r²SCAN, on three oxides and TiCoSb, whose gaps reach 2.2 eV, it fell short of all 14 measured coefficients, typically by a third. Our checks add no k-points between the lines that a note describes, so a value can occasionally be off by several times what they show, above all where many bands cross near an edge, as in a supercell."}, "notes": ["Each mass is that of one parabolic band with as many holes and the same conductivity or Seebeck coefficient.", "The values without an axis are for grains of all orientations side by side.", "While one sign of carrier conducts, the coefficient depends on how the relaxation time changes with energy, and not on its length. The second set of values has scattering in proportion to the density of states, which in doped crystals missed measurements by more, nearly always falling short, and sometimes had the wrong sign.", "The highest power factor is sought among the dopings of 10¹⁷ to 10²¹ per cm³ that give the coefficient the carriers' own sign, and leave the Fermi level within 0.5 eV of the gap.", "Doping only moves the Fermi level in the static crystal's bands, which is crude at 10²¹ per cm³. Phonon drag and polarons are left out, and whether the crystal can be so doped or so heated isn't calculated.", "The remaining notes are on the crystal's structure and ground state.", "Without spin–orbit coupling, the gap in r²SCAN+rVV10 of a compound of Pb, Bi or Po can be far wider than the real one, as it is in PbTe and Bi₂Te₃.", "With spin–orbit coupling a gap in r²SCAN+rVV10 is usually too narrow, so it needn't be nearer the real one than the gap without."], "values": {"net_doping_per_cm3": [1e+18, 1e+19, 1e+20, 1e+21], "seebeck_coefficient_microvolt_per_K": {"300 K": [595, 397, 199, 37], "600 K": [652, 453, 255, 59], "900 K": [678, 480, 280, 76]}, "seebeck_coefficient_with_scattering_by_density_of_states_microvolt_per_K": {"300 K": [589, 390, 190, 7], "600 K": [632, 434, 233, 32], "900 K": [659, 461, 261, 63]}, "seebeck_coefficient_by_axis_microvolt_per_K": {"a": {"300 K": [616, 418, 220, 52], "600 K": [675, 477, 278, 75], "900 K": [698, 500, 300, 92]}, "c": {"300 K": [584, 386, 187, 22], "600 K": [635, 437, 238, 40], "900 K": [661, 463, 263, 57]}}, "conductivity_over_relaxation_time_1e18_per_ohm_m_s": {"300 K": [0.023, 0.23, 2.3, 19], "600 K": [0.021, 0.21, 2.1, 16], "900 K": [0.018, 0.18, 1.8, 13]}, "conductivity_over_relaxation_time_by_axis_1e18_per_ohm_m_s": {"a": {"300 K": [0.012, 0.12, 1.3, 15], "600 K": [0.013, 0.13, 1.3, 13], "900 K": [0.012, 0.12, 1.2, 11]}, "c": {"300 K": [0.046, 0.46, 4.5, 28], "600 K": [0.038, 0.38, 3.6, 23], "900 K": [0.029, 0.29, 2.8, 18]}}, "fermi_level_below_the_valence_band_top_eV": {"300 K": [-0.13, -0.07, 0.0, 0.16], "600 K": [-0.29, -0.17, -0.05, 0.15], "900 K": [-0.48, -0.3, -0.11, 0.13]}, "conductivity_mass_in_electron_masses": {"300 K": [1.2, 1.2, 1.2, 1.5], "600 K": [1.3, 1.3, 1.3, 1.7], "900 K": [1.6, 1.6, 1.6, 2.1]}, "seebeck_mass_in_electron_masses": {"300 K": [2.2, 2.2, 2.0, 1.2], "600 K": [1.7, 1.7, 1.6, 1.0], "900 K": [1.4, 1.4, 1.3, 0.87]}, "highest_power_factor_over_relaxation_time_1e10_W_per_m_K2_s": {"300 K": 9.4, "600 K": 16, "900 K": 17}, "doping_at_that_power_factor_per_cm3": {"300 K": 1e+20, "600 K": 2e+20, "900 K": 3e+20}, "seebeck_coefficient_at_that_power_factor_microvolt_per_K": {"300 K": 170, "600 K": 179, "900 K": 190}, "gap_of_these_bands_eV": 2.24}, "structure": {"cell": {"a": 7.896, "c": 9.798}, "sites": [["Cs", "1a", 0, 0, 0], ["Cs", "2d", "1/3", "2/3", 0.336], ["Bi", "2d", "1/3", "2/3", 0.8068], ["Br", "3e", 0.5, 0, 0], ["Br", "6i", 0.1638, 0.8362, 0.6593]], "relaxed_in": "r²SCAN+rVV10", "starting_structure": "a measured one from the Crystallography Open Database"}, "ground_state": {"method": "r²SCAN+rVV10", "program": "dft", "energy_above_hull_meV_per_atom": 0, "magnetic_order": "none"}, "notes_on_the_results": {"notes": ["The bands are r²SCAN's, corrected by a fit to HSE06's own levels at 33 k-points. Near the edges the fit misses a point that is left out of it by about 2 meV, on average.", "The bands have a gap of 2.24 eV, against a gap of 1.92 eV in r²SCAN with spin–orbit coupling.", "Within 0.3 eV of their top, the valence bands have maxima at a point near k = (0.1, 0.08, 0) (one valley). Here k is in the reciprocal axes of the conventional cell. Valleys with a barrier of under 15 meV between them count as one. Where two bands cross, the interpolation can make the crossing look like a valley.", "The sums count the calculated bands' states within 1.2 eV of the band edges, with BoltzTraP2's limit on the Fermi function's argument (fd._FD_XMAX) set to 60. For the second set, our script finds the mean squared velocity at each energy in bins of 0.005 meV, on up to eight randomly shifted k-meshes.", "BoltzTraP2 interpolated the bands from 230 k-points that symmetry leaves distinct, and misses further points near the edges by about 1 meV. The crystal's lattice planes lie up to 9.8 Å apart, so each k-point near a band edge was put on a line of 16 across the zone, at right angles to those planes. As a check, the sums were repeated with lines of half as many, and with a Fourier series that is smoother from one line to the next, each time with other random shifts. That changes the given tables of Seebeck coefficients and conductivities by 1% or less, with a coefficient's size taken as at least 86 μV/K and at most 500."]}, "run_times": {"this_property": ["r²SCAN single point, 2 runs (14 atoms): 8 s (18 k-points) and 23 s (100 k-points) on 4 vCPUs (AMD EPYC).", "r²SCAN single point with band energies (14 atoms, 18 k-points, bands at 45 k-points): 11 s on 16 vCPUs (AMD EPYC).", "r²SCAN single point with band energies (14 atoms, 18 k-points, bands at 15 k-points): 18 s on 4 vCPUs (AMD EPYC).", "r²SCAN+SOC single point with band energies, 4 runs (14 atoms, 18 k-points): from 13 s (bands at 3 k-points) to 74 s (bands at 80 k-points) on 16 vCPUs (Intel Xeon), summing to 2.4 min.", "Gaussian-process model of a hybrid's correction to the bands, 3 runs: 1 s each on 4 vCPUs (AMD EPYC), summing to 3 s.", "HSE06+SOC single point with band energies, 2 runs (14 atoms, 9 k-points, light settings): 87 s (bands at 12 k-points) and 5.3 min (bands at 18 k-points) on 32 vCPUs.", "r²SCAN+SOC single point with band energies, 2 runs (14 atoms, 18 k-points): 44 s (bands at 79 k-points) and 2.0 min (bands at 78 k-points) on 16 vCPUs (Intel Xeon).", "BoltzTraP2, band interpolation and Boltzmann transport, 3 runs (14 atoms, 9 bands): from 10 s to 13 s (both of those: 230 irreducible k-points) on 4 vCPUs (AMD EPYC), summing to 34 s.", "BoltzTraP2, band interpolation and search for valleys (14 atoms, 9 bands, 79 irreducible k-points): 3 s on 4 vCPUs (AMD EPYC).", "Together these used 5.1 vCPU-hours."]}}